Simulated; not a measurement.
{"formula": "VS", "space_group": "Cmcm", "property": "effective masses", "method": {"name": "r²SCAN without spin–orbit coupling or phonons, as the bare bands' conductivity masses, averaged over each edge's carriers at 300 K", "program": "The DFT code and BoltzTraP2 26.3.1"}, "notes": ["A carrier's mass is the harmonic mean over directions.", "The distance to the next band is the least at one k-point, among the states within 0.1 eV of the edge.", "The moments are held in their order, which a real crystal may have lost at 300 K. Another order, even of nearly the same energy, can halve or double a heavy mass.", "The magnetic cell is 4 times as large as the crystal's primitive cell. That folds the bands, so the next band can be the same one, brought from another wavevector.", "The remaining notes are on the crystal's structure and ground state.", "The crystal's structure is within 0.1 Å of space group P6_3/mmc.", "r²SCAN can choose the wrong magnetic order, or give one to a crystal that really has none."], "caution": "Some of these results are doubtful; see the notes after them.", "structure": {"cell": {"a": 3.483, "b": 6.154, "c": 5.848}, "sites": [["V", "4a", 0, 0, 0], ["S", "4c", 0, 0.3296, 0.25]], "relaxed_in": "r²SCAN", "starting_structure": "a measured one from the Crystallography Open Database"}, "values": {"electron_mass_mₑ": 1.6, "electron_masses_by_direction_mₑ": {"along c": 0.63, "along a": 6.4, "along b": 7.3}, "electron_density_of_states_mass_mₑ": 5.6, "effective_density_of_conduction_states_at_300_K_per_cm3": 3.3e+20, "distance_to_the_next_conduction_band_of_its_spin_eV": 0.0, "hole_mass_mₑ": 3.6, "hole_masses_by_direction_mₑ": {"along b": 2.2, "along a": 4.8, "along c": 5.9}, "hole_density_of_states_mass_mₑ": 8.6, "effective_density_of_valence_states_at_300_K_per_cm3": 6.3e+20, "distance_to_the_next_valence_band_of_its_spin_eV": 0.0}, "ground_state": {"method": "r²SCAN", "program": "dft", "energy_above_hull_meV_per_atom": 0, "magnetic_order": "antiferromagnetic"}, "notes_on_the_results": {"notes": ["The gap of these bands, 1.20 eV, is well under HSE06's, 2.67, but HSE06 can overstate the gaps of such compounds, so either may be the nearer.", "The remaining notes are on the crystal's structure and ground state.", "Its volume ends 11% larger than in the measured structure from which it began, which is beyond the usual error.", "The crystal's relaxation began in space group Pnma with 8 atoms in the primitive cell, and ended within 0.03 Å of the higher symmetry of space group Cmcm.", "In its magnetic order, a distortion shifts atoms by up to 0.09 Å, which is averaged out in the structure that is given.", "Without a U, the gap in r²SCAN of a compound with moments on an open d shell can be several times too narrow."], "on_the_method": {"known_error": "We have no test on magnets or on bands as narrow as its holes', whose masses depend strongly on the functional, and whose real carriers often hop as small polarons."}}, "run_times": {"this_property": ["r²SCAN single point with band energies, 7 runs (16 atoms, 160 k-points, spin-polarised): from 12 s (bands at 2 k-points) to 75 s (bands at 320 k-points) on 16 vCPUs, summing to 4.8 min.", "BoltzTraP2, band interpolation and Boltzmann transport (16 atoms, 26 bands, 709 irreducible k-points): 25 s on 4 vCPUs (AMD EPYC).", "Together these used 79 vCPU-minutes."]}}